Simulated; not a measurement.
{"material": "amorphous Sb₂₀As₁₃Se₅₆S₁₁", "nominal_atomic_percent": {"As": 13.0, "S": 11.0, "Sb": 20.0, "Se": 56.0}, "how_its_cells_were_made": "A learned potential (a NEP) cooled 6 melts of about 100 atoms (starting temperature 1200 K) at 0.7 K/ps, under 0.3 GPa, and another, PET-MAD, annealed them. VASP, in r²SCAN+rVV10 without spin, then relaxed each glass's atoms and volume at 0 K. The melts were cooled under a load, which was chosen to bring six trial glasses near their measured densities. So fast a quench leaves more disorder than a real glass has, and the composition may really crystallise or unmix.", "cell": "Number 3 of 6. One cell's values scatter about the glass's.", "atoms_in_the_cell": {"As": 13, "S": 11, "Sb": 19, "Se": 55}, "structure": {"method": "A learned potential's quench, last relaxed in r²SCAN+rVV10 by our DFT code.", "cubic_cell_side_angstrom": 14.217, "positions_angstrom": {"As": [[0.03, 1.35, 1.18], [9.27, 0.23, 4.34], [0.19, 10.78, 13.01], [14.1, 10.59, 3.11], [6.43, 12.36, 10.04], [5.02, 0.2, 12.95], [8.51, 10.76, 3.91], [2.99, 6.23, 7.44], [2.76, 10.04, 10.48], [12.59, 13.41, 3.2], [11.05, 6.01, 1.87], [3.77, 12.02, 7.9], [8.04, 7.56, 12.04]], "S": [[1.15, 0.05, 13.91], [12.01, 4.03, 1.4], [7.46, 8.17, 9.89], [1.99, 10.43, 4.04], [10.75, 12.14, 12.68], [9.51, 5.59, 6.65], [0.43, 0.16, 3.1], [2.46, 6.37, 5.27], [6.04, 6.91, 12.83], [11.05, 9.12, 10.77], [3.02, 2.62, 7.65]], "Sb": [[9.3, 10.87, 11.21], [7.11, 0.52, 1.62], [3.4, 8.7, 13.62], [4.99, 5.32, 1.61], [9.92, 0.22, 12.41], [10.48, 3.8, 13.1], [5.58, 1.26, 8.57], [4.29, 8.48, 3.56], [0.28, 7.54, 5.89], [1.18, 1.37, 6.55], [1.99, 3.85, 9.57], [6.08, 4.19, 12.16], [11.0, 3.85, 7.66], [6.63, 4.81, 5.03], [0.13, 5.05, 1.64], [10.68, 8.01, 4.57], [10.29, 7.35, 8.26], [13.96, 0.45, 10.13], [5.16, 7.3, 10.0]], "Se": [[2.61, 2.48, 11.68], [2.94, 0.1, 5.05], [12.24, 5.96, 12.5], [6.99, 13.2, 13.76], [4.28, 12.11, 1.88], [13.21, 11.86, 4.95], [5.84, 13.15, 3.27], [7.63, 13.83, 8.55], [12.09, 5.73, 9.13], [2.85, 6.9, 2.06], [11.91, 11.85, 8.37], [11.86, 7.49, 0.1], [13.02, 5.32, 5.38], [9.24, 12.36, 5.57], [5.77, 10.73, 8.4], [12.72, 10.46, 10.08], [13.58, 8.25, 3.39], [1.03, 13.54, 8.13], [5.7, 4.75, 9.64], [11.57, 0.92, 4.53], [1.83, 10.49, 0.51], [1.07, 7.42, 8.4], [1.58, 9.85, 6.11], [10.59, 9.97, 2.89], [7.94, 4.01, 1.44], [8.76, 3.99, 3.63], [13.84, 2.8, 9.0], [10.59, 0.63, 0.68], [6.76, 2.2, 6.05], [4.81, 3.66, 3.6], [9.26, 2.89, 9.44], [8.16, 9.68, 13.19], [12.06, 1.92, 12.24], [1.42, 11.91, 11.28], [6.34, 1.56, 11.36], [9.11, 4.68, 10.95], [0.1, 5.06, 12.85], [6.47, 7.01, 2.97], [4.95, 7.62, 7.35], [12.03, 8.8, 6.73], [0.26, 4.05, 4.14], [9.03, 1.76, 6.42], [4.77, 13.7, 6.4], [9.46, 13.13, 1.82], [11.52, 13.99, 9.32], [8.32, 8.95, 5.49], [1.65, 8.23, 11.6], [3.47, 4.45, 12.65], [9.0, 6.0, 0.57], [13.56, 12.95, 13.71], [1.74, 3.01, 1.33], [5.28, 9.98, 1.55], [4.65, 10.31, 11.96], [4.15, 13.37, 9.91], [4.78, 1.6, 0.6]]}}, "density": {"method": "The volume that VASP's r²SCAN+rVV10 gave after the learned potential's quench.", "known_error": "It was about 4% under the measured density in 32 chalcogenide glasses and films.", "g_per_cm3": 4.61}, "thermal_conductivity": {"method": "Calculated by the harmonic theory of Allen and Feldman, in r²SCAN+rVV10 without spin, by our plane-wave PAW DFT code. That relaxed the cell's atoms again at its volume, to 0.003 eV/Å, and found its force constants by perturbation theory, at 300 eV and Γ. They were interpolated to 4×4×4 wavevectors, with the long-ranged forces of the Born charges. A mode's diffusivity sums its couplings to the others by the heat flux, and we gave that sum's delta function a Gaussian's standard deviation of 0.39 meV, which is four spacings of the lower half of the modes. The modes have Bose–Einstein statistics, and the structure is frozen at every temperature. Anharmonicity, the long free paths of sound waves, any electrons' heat and a film's interfaces are left out.", "known_error": "It usually reads low, and it failed its check on changes. For about 35 chalcogenide glasses and films at room temperature, it gave a median of about 0.75 of the measured value, and 0.6 to 1.15 for eight in ten. Most bulk selenides read about 0.7, as did Ge₂Sb₂Te₅, the best-measured film, while one laboratory's films and two Te-rich glasses mostly read high. It followed the changes among bulk Ge–Ga–Se glasses, but among like tellurides it did worse than assuming none. Other temperatures are unchecked, and many such glasses soften or crystallise below 600 K.", "at_300_k_w_per_m_k": 0.143, "along_x_y_and_z_at_300_k_w_per_m_k": [0.142, 0.146, 0.139], "by_temperature_w_per_m_k": {"100 K": 0.13, "150 K": 0.137, "200 K": 0.14, "250 K": 0.142, "300 K": 0.143, "400 K": 0.144, "500 K": 0.144, "600 K": 0.144}}, "run_times": ["r²SCAN+rVV10 relaxation, perturbation theory with a field and Allen–Feldman sums in our DFT code (98 atoms): 906 s on 16 vCPUs (AMD EPYC)."]}